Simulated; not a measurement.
{"formula": "Cs2EuSnCl6", "space_group": "Fm-3m", "property": "magnetic ground state among collinear orders", "method": {"name": "r²SCAN+rVV10", "program": "dft", "known_error": "On compounds whose moments are Eu's in our tests, it told rightly whether a magnet has a net moment or is an antiferromagnet in 40 of 65, gave a net moment to 25 of the 51 antiferromagnets, and gave moments to all 6 that have no magnetic order. Its competing phases and elements may have used any of our builds. Put on one zero, their energies agreed within 0.13 meV per atom in nine of ten, but about one magnetic run in fifty ended in another state."}, "notes": ["The moments are spins alone, and a site's is that within a sphere whose radius is about 0.4 of its atom's shortest bond.", "The values with spin–orbit coupling rest on a further run, with no atom moved and the spins started along c. All the others leave it out.", "r²SCAN can make the volume of a compound of divalent Eu 5% too small.", "r²SCAN puts europium's filled 4f states too high, so the real gap may be much wider than r²SCAN's.", "With spin–orbit coupling a gap in r²SCAN+rVV10 is usually too narrow, so it needn't be nearer the real one than the gap without."], "caution": "Some of these results are doubtful; see the notes after them.", "values": {"magnetic_order": "ferromagnetic", "kind_of_order_is_decided_in_this_method": true, "net_moment_μB_per_formula_unit": 7.0, "magnetisation_T": 0.24, "site_moments_μB": {"Eu": 6.82}, "with_spin_orbit": {"sizes_of_spin_moments_μB": {"Eu": 6.8}, "net_spin_moment_μB_per_formula_unit": 6.98}, "without_it_on_the_same_k_points": {"sizes_of_spin_moments_μB": {"Eu": 6.82}, "net_spin_moment_μB_per_formula_unit": 7.0}, "list_of_orders": [{"order": "parallel spins", "energy_meV_per_magnetic_atom": 0}, {"order": "spins opposed in half of the Eu–Eu pairs at 7.87 Å", "energy_meV_per_magnetic_atom": 0.2}, {"order": "spins opposed in 2/3 of the Eu–Eu pairs at 7.87 Å", "energy_meV_per_magnetic_atom": 0.6}]}, "structure": {"cell": {"a": 11.136}, "sites": [["Cs", "8c", 0.25, 0.25, 0.25], ["Eu", "4a", 0, 0, 0], ["Sn", "4b", 0.5, 0.5, 0.5], ["Cl", "24e", 0.2501, 0, 0]], "relaxed_in": "r²SCAN+rVV10", "starting_structure": "a calculated one from the Alexandria database"}, "ground_state": {"method": "r²SCAN+rVV10", "program": "dft", "energy_above_hull_meV_per_atom": 48}, "notes_on_the_results": {"notes": ["By their coarse meshes of k-points, the list's energies can be several meV off.", "The spins lie 7.9 Å or more apart and hardly couple, so they would be paramagnetic at all but the lowest temperatures.", "This is the lowest state found from three collinear starts. The list's distances and energies, per Eu, are from rougher runs with fewer k-points, on the structure relaxed from parallel spins. With the full k-points, and relaxed only where that promised a gain, the best other state lies 1.1 meV per Eu higher."]}}